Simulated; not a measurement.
{"formula": "Sr2MgPd4Zn3", "space_group": "P-4m2", "property": "relaxed structure and formation energy", "method": {"name": "r²SCAN", "program": "dft", "known_error": "On alloys and other crystals with few anions or none in our tests, it missed measured formation enthalpies by 0.05 eV per atom and volumes by 1.5% on average. Its competing phases and elements may have used any of our builds. Put on one zero, their energies agreed within 0.13 meV per atom in nine of ten, but about one magnetic run in fifty ended in another state."}, "notes": ["A learned potential took the relaxation's first steps, and DFT finished it. No distortion of lower symmetry was looked for, except any that an order of spins or orbitals brings, so the crystal may be unstable against one.", "The hull is built from a list of measured and predicted phases of these elements, in the same method. Most of those were relaxed by a learned potential and then loosely by DFT, which in a few left the potential's cell as it was.", "In our tests the cohesive energies of 22 transition metals missed by 0.4 eV per atom on average, and a compound carries its elements' errors in proportion.", "The states at the Fermi level are averaged over about 0.1 eV.", "A label such as Pd1 counts that element's sites, in the structure's order.", "Our list of phases has no other structure of this formula, so none was compared."], "structure": {"cell": {"a": 4.316, "c": 10.774}, "sites": [["Sr", "2g", 0, 0.5, 0.2619], ["Mg", "1a", 0, 0, 0], ["Pd", "1c", 0.5, 0.5, 0.5], ["Pd", "1d", 0, 0, 0.5], ["Pd", "2g", 0, 0.5, 0.8615], ["Zn", "1b", 0.5, 0.5, 0], ["Zn", "2g", 0, 0.5, 0.6248]], "relaxed_in": "r²SCAN", "before_relaxation": {"source": "a calculated one from the Alexandria database", "space_group": "P-4m2", "cell": {"a": 4.274, "c": 11.263}, "sites": [["Sr", "2g", 0, 0.5, 0.2612], ["Mg", "1a", 0, 0, 0], ["Pd", "1c", 0.5, 0.5, 0.5], ["Pd", "1d", 0, 0, 0.5], ["Pd", "2g", 0, 0.5, 0.8578], ["Zn", "1b", 0.5, 0.5, 0], ["Zn", "2g", 0, 0.5, 0.6282]]}}, "values": {"formation_energy_eV_per_atom": -0.598, "energy_above_hull_meV_per_atom": 22, "cohesive_energy_eV_per_atom": 3.21, "band_gap_eV": 0.0, "states_at_fermi_level_per_eV_per_atom": 0.34, "unenhanced_sommerfeld_coefficient_mJ_per_K2_per_mol_of_atoms": 0.81, "density_g_per_cm3": 6.8, "volume_Å3_per_atom": 20.07, "magnetic_order": "none", "dimensions_of_bonding": 3, "is_polar": false, "nearest_neighbours_Å": {"Pd–Zn": 2.54, "Mg–Pd": 2.62, "Sr–Zn": 3.29}, "neighbours": {"Sr": "6 Zn (4 at 3.29 and 2 at 3.55 Å), 8 Pd (4 at 3.33 and 4 at 3.35 Å) and 2 Mg at 3.55 Å", "Mg": "4 Pd at 2.62 Å, 4 Zn at 3.05 Å and 4 Sr at 3.55 Å [distorted cuboctahedron]", "Pd1 and Pd2": "4 Zn at 2.54 Å, 4 Pd at 3.05 Å and 4 Sr at 3.35 Å [distorted cuboctahedron]", "Pd3": "3 Zn (1 at 2.55 and 2 at 2.62 Å), 2 Mg at 2.62 Å and 4 Sr at 3.33 Å", "Zn1": "4 Pd at 2.62 Å, 4 Mg at 3.05 Å and 4 Sr at 3.55 Å [distorted cuboctahedron]", "Zn2": "5 Pd (4 at 2.54 and 1 at 2.55 Å) and 4 Sr at 3.29 Å"}, "lowest_mixture_of_other_formulas": [{"formula": "SrPdZn", "space_group": "P6_3/mmc", "share_of_atoms": 0.4, "formation_energy_eV_per_atom": -0.573, "structure_is_from": "Alexandria"}, {"formula": "MgPd", "space_group": "Pm-3m", "share_of_atoms": 0.2, "formation_energy_eV_per_atom": -0.717, "structure_is_from": "the Materials Project"}, {"formula": "SrPd3Zn2", "space_group": "P6/mmm", "share_of_atoms": 0.2, "formation_energy_eV_per_atom": -0.676, "structure_is_from": "Alexandria"}, {"formula": "SrPd2Zn3", "space_group": "P6/mmm", "share_of_atoms": 0.2, "formation_energy_eV_per_atom": -0.558, "structure_is_from": "OQMD"}], "energy_above_that_mixture_meV_per_atom": 22}, "notes_on_the_results": {"notes": ["The formation energy is relative to fcc Sr (ferromagnetic in r²SCAN, unlike the real metal; the moments lower that metal by about 8 meV per Sr atom), hcp Mg, fcc Pd (ferromagnetic in r²SCAN, unlike the real metal; the moments lower that metal by about 10 meV per Pd atom) and hcp Zn.", "No lower state came from starting with parallel spins."]}, "run_times": {"relaxation_and_ground_state": ["The learned potential PET-MAD, first guess at the structure, which DFT may not use (10 atoms): 13 s on 4 vCPUs (AMD EPYC).", "r²SCAN single point, 5 runs (10 atoms): from 19 s (64 k-points, spin-polarised) to 54 s (432 k-points) on 4 vCPUs (AMD EPYC), summing to 2.7 min.", "r²SCAN relaxation (10 atoms, 196 k-points, 5 steps): 13 s on 16 vCPUs (AMD EPYC).", "r²SCAN single point with band energies (10 atoms, 256 k-points, bands at 121 k-points): 14 s on 16 vCPUs (AMD EPYC).", "Together these used 19 vCPU-minutes."]}}